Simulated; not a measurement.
{"formula": "Sc3Zr3NiTe2", "space_group": "P-62m", "property": "magnetic ground state among collinear orders", "method": {"name": "r²SCAN", "program": "dft", "known_error": "On metals with no moment on V to Ni or in an f shell in our tests, it told rightly whether a magnet has a net moment or is an antiferromagnet in 4 of 7, gave moments to 7 of 18 that have no magnetic order, and made weak magnets' moments several times too large. Its competing phases and elements may have used any of our builds. Put on one zero, their energies agreed within 0.13 meV per atom in nine of ten, but about one magnetic run in fifty ended in another state."}, "notes": ["The moments are spins alone, and a site's is that within a sphere whose radius is about 0.4 of its atom's shortest bond.", "The values with spin–orbit coupling rest on a further run, with no atom moved and the spins started along c. All the others leave it out."], "caution": "Some of these results are doubtful; see the notes after them.", "values": {"magnetic_order": "antiferromagnetic", "kind_of_order_is_decided_in_this_method": false, "net_moment_μB_per_formula_unit": 0.0, "site_moments_μB": {"Zr": [0.22, -0.22, 0.19, -0.19], "Ni": [0.08, -0.08]}, "with_spin_orbit": {"sizes_of_spin_moments_μB": {"Zr": 0.23}}, "without_it_on_the_same_k_points": {"sizes_of_spin_moments_μB": {"Zr": 0.23}}, "list_of_orders": [{"order": "the ground state's order (spins opposed in all of the Zr–Zr pairs at 3.62 Å, none at 5.44 Å and 1/3 at 5.47 Å)", "energy_meV_per_magnetic_atom": -2.1}, {"order": "spins opposed in all of the Zr–Zr pairs at 3.62 Å, 2/3 at 5.44 Å and 1/3 at 5.47 Å", "energy_meV_per_magnetic_atom": -1.7}, {"order": "no moments", "energy_meV_per_magnetic_atom": 0}]}, "structure": {"cell": {"a": 7.77, "c": 3.631}, "sites": [["Sc", "3f", 0.2384, 0, 0], ["Zr", "3g", 0.5966, 0, 0.5], ["Ni", "1b", 0, 0, 0.5], ["Te", "2c", "1/3", "2/3", 0]], "relaxed_in": "r²SCAN", "starting_structure": "a calculated one from the Open Quantum Materials Database"}, "ground_state": {"method": "r²SCAN", "program": "dft", "energy_above_hull_meV_per_atom": 52}, "notes_on_the_results": {"notes": ["By their coarse meshes of k-points, the list's energies can be several meV off.", "Another structure of this formula, one from OQMD in space group P-62m too but with its atoms arranged differently, lies 42 meV per atom below the crystal.", "The magnetic order is undecided, since the lowest states are too close to rank with confidence. The values are for one of them. Spins are opposed in all of the Zr–Zr pairs at 3.63 Å and in 2/3 at 4.10 Å. Only some starts reach its moments, and DFT often gives such a metal moments that the real one lacks, so this one's may not be real.", "This is the lowest state found from eight collinear starts. The list's distances and energies, per Zr, are from rougher runs with fewer k-points, on the structure relaxed from parallel spins. With the two compared states relaxed and with the full k-points, this state lies 2.6 meV per Zr below the state without moments."]}}